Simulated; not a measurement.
{"title": "HF breaking the Si–Ge dimer bond of (*Ge)(*GeH)(*Si)SiF, on Si₀.₅Ge₀.₅(100)-(2×1), with one H on each dimer atom, at site 2", "sort": "cleavage of a dimer bond", "process": "chemical etching, by neutral molecules or atoms in a vacuum, with no ions, light or solvent", "equation": "(*Ge)(*GeH)(*Si)SiF + HF(g) → (*Ge)(*Si)SiF₂ + *GeH₂", "notation": "A star marks an atom that is bound to the rest of the solid, a dot a dangling bond, and (g) one molecule or atom in the gas.", "surface": "Si₀.₅Ge₀.₅(100)-(2×1), with one H on each dimer atom. On the reacting Si atom, F took the place of H.", "molecules": ["HF, hydrogen fluoride"], "series": [{"series": "A molecule breaks one of a surface atom's bonds (the etchant: HF; the surface: Si₀.₅Ge₀.₅(100)-(2×1), with one H on each dimer atom; the site: 2; the bond: to *GeH (a dimer bond); the atom's end groups: F; the atom's bonds to the solid: 3)", "what_changes": "the proton's relay", "here": "none"}, {"series": "A molecule breaks one of a surface atom's bonds (the etchant: HF; the proton's relay: none; the surface: Si₀.₅Ge₀.₅(100)-(2×1), with one H on each dimer atom; the site: 2; the atom's end groups: F; the atom's bonds to the solid: 3; the kind of bond: one to the solid)", "what_changes": "the bond", "here": "to *GeH (a dimer bond)"}, {"series": "A molecule breaks one of a surface atom's bonds (the etchant: HF; the proton's relay: none; the surface: Si₀.₅Ge₀.₅(100)-(2×1), with one H on each dimer atom; the site: 2; the bond: to *GeH (a dimer bond); the atom's bonds to the solid: 3)", "what_changes": "the atom's end groups", "here": "F"}, {"series": "A molecule breaks one of a surface atom's bonds (the etchant: HF; the proton's relay: none; the atom's end groups: F; the atom's bonds to the solid: 3; the kind of bond: one to the solid)", "what_changes": "the surface and its site, and where an atom has unlike bonds the one that breaks", "here": "Si₀.₅Ge₀.₅(100)-(2×1), with one H on each dimer atom; site 2; (*Ge)(*GeH)(*Si)SiF; bond to *GeH (a dimer bond)"}, {"series": "A molecule breaks one of a surface atom's bonds (the etchant: HF; the proton's relay: none; the surface: Si₀.₅Ge₀.₅(100)-(2×1), with one H on each dimer atom; the site: 2; the atom's end groups at first: F; the kind of bond: one to the solid; the earlier steps' gas: HF)", "what_changes": "the number of earlier steps on that atom, and where an atom has unlike bonds the one that breaks", "here": "0, (*Ge)(*GeH)(*Si)SiF, bond to *GeH (a dimer bond)"}], "method": {"slab": "The slab was cut from the bulk crystal, with 7 atomic layers and an H-capped back. The lowest 2 layers and their H are held. For this record DFT relaxed all but the 32 held atoms of the slab's 80 (Ge₂₈Si₂₈H₂₃F), in a periodic cell of 11.07 by 11.07 Å at 90° (1.22 nm²) that is 25 Å high.", "dft": "Plane-wave PAW DFT, with a cutoff of 570 eV (around which the plane waves fade out), a 2×2 mesh of k-points shifted from Γ by 0.5 and 0.5 of a step, Gaussian smearing of 0.01 eV and a dipole correction. Each gas is one molecule in a box, at the same cutoff. Structures were converged on r²SCAN+rVV10's own forces, to 0.03 eV/Å unless a doubt says otherwise, by our optimiser, in which a learned potential only chooses the next point. Each energy is then a single point with a search for lower electronic states, magnetic ones included. The values in HSE06-D3(BJ), rev-vdW-DF2, RPBE and ωB97M-V are such single points on r²SCAN+rVV10's structures, and not those methods' own minima or saddles. RPBE has no dispersion term, so can put a state that dispersion binds, as it does a large adsorbed molecule, far too high.", "search": "Paths were searched with the potential PET-MAD (PET-MAD-S 1.6, learned from r²SCAN without spin), with D3(BJ) added. From 1 choice of reacting atoms it relaxed 100 poses with the bonds half made, tried to climb from 6 of them to saddles, and drove the bonds from 10 other starts, and found 16 paths, repeats included. 2 of the lowest paths were then tried in DFT. The record gives one that runs downhill from the gas if there is one, and otherwise the lowest, preferring those without side reactions. Each saddle has a negative curvature in DFT, and was followed down on both sides. A lower path, or another reaction altogether, may exist. Any barrier between the gas and the path's start wasn't searched for in DFT. Beside those counts, a second search from 23 new starts, with another learned potential, offered DFT one further path. The lowest product was also sought by a second search, from new starts.", "zero_point_terms": "They are harmonic, from the vibrations of 10 atoms at and around the reacting bonds, with all the others held.", "warnings": "The optimiser's points go through the program's interface for dynamics, which can warn of a trajectory's energy whenever the search jumps to an unrelated structure. A real change of electronic state at a given structure shows against its single point, and is then listed as a doubt."}, "known_errors": ["Where 17 saddles from the same search were set against experiments, mostly for small molecules on silicon and metals, r²SCAN+rVV10's energy from the gas was off by 0.38 eV on average (70% of their mean size), and too low in 16. Against seven measured activation energies of eliminations from silanes, halodisilanes and germanes in the gas, r²SCAN+rVV10 with zero-point terms was off by 0.18 eV on average (8%), and missed our mark on the changes between like reactions (0.28 eV off, or about 100% of their mean size). On those molecules ωB97M-V (7%) and CCSD(T) (5%) met our marks. The highest step of one atom's removal didn't predict the measured activation energies of eight whole etches of Si and SiO₂, and missed our mark. Three of those, all by halogens or their atoms, had a stage for which no path to a stable product was found, and the other five were off by 0.8 eV on average (about 80%).", "In a random 44 steps with a whole barrier, a harder search from another seed moved that by a mean 0.04 eV (3%), and lowered no highest saddle by over 0.05 eV, but in two it found only a barrier 0.3 or 0.5 eV (5 or 48%) higher. Of eight with a partial or stray path, it lowered one by 1.05 eV (75% of those barriers' mean). Of 11 with no barrier, it gave a saddle in one. ", "Energies are electronic ones, extrapolated to no smearing, with no zero-point, thermal or entropy terms and no spin–orbit coupling. They hold for this slab and coverage, and the slab's size wasn't varied for this case."], "doubts": ["The alloy is one random arrangement, with each layer half Ge and every dimer Si–Ge, whereas Ge gathers at a real face."], "reacting_bonds": {"mechanism_searched": "The reacting Si atom gains F, and the Ge atom from which it parts gains H.", "site_and_mechanism": "directly", "bonds_to_form": ["Si49–F81", "Ge52–H82"], "bonds_to_break": ["F81–H82", "Si49–Ge52"]}, "outcome": "One saddle was found on the path.", "values": [{"quantity": "barrier", "definition": "The energy of the saddle less that of the adsorbed complex. The path itself starts 0.22 eV above the latter, and no barrier between those two was calculated.", "eV": {"r²SCAN+rVV10": 1.37, "HSE06-D3(BJ)": 1.47, "rev-vdW-DF2": 1.29, "RPBE": 1.37, "ωB97M-V": 1.52}, "agreement": "The slab's 4 methods with dispersion span 0.23 eV, or 17% of r²SCAN+rVV10's value.", "zero_point_term_to_add_eV": {"r²SCAN+rVV10": -0.08}}, {"quantity": "saddle's energy from the gas", "definition": "The energy of the saddle less that of the reactants apart. It's negative where the saddle lies below the gas's level.", "eV": {"r²SCAN+rVV10": 0.99, "HSE06-D3(BJ)": 1.14, "rev-vdW-DF2": 0.96, "RPBE": 1.31, "ωB97M-V": 1.14}, "agreement": "The slab's 4 methods with dispersion agree on the sign, and span 0.18 eV, or 18% of r²SCAN+rVV10's value. RPBE, without dispersion, has the same sign as r²SCAN+rVV10.", "zero_point_term_to_add_eV": {"r²SCAN+rVV10": -0.01}}, {"quantity": "reverse barrier", "definition": "The energy of the saddle less that of the path's end.", "eV": {"r²SCAN+rVV10": 2.51, "HSE06-D3(BJ)": 2.48, "rev-vdW-DF2": 2.3, "RPBE": 2.24, "ωB97M-V": 2.71}, "agreement": "The slab's 4 methods with dispersion span 0.41 eV, or 16% of r²SCAN+rVV10's value.", "zero_point_term_to_add_eV": {"r²SCAN+rVV10": -0.04}}, {"quantity": "adsorption energy", "definition": "The energy of the adsorbed complex less that of the reactants apart. It's negative where the gas binds, before it reacts. Only places near the reacting sites were searched.", "eV": {"r²SCAN+rVV10": -0.39, "HSE06-D3(BJ)": -0.33, "rev-vdW-DF2": -0.33, "RPBE": -0.06, "ωB97M-V": -0.38}, "agreement": "The slab's 4 methods with dispersion agree on the sign, and span 0.06 eV, or 15% of r²SCAN+rVV10's value. RPBE, without dispersion, has the same sign as r²SCAN+rVV10.", "zero_point_term_to_add_eV": {"r²SCAN+rVV10": 0.07}}, {"quantity": "reaction energy", "definition": "The energy of the path's end less that of the reactants apart. It's negative where the step releases energy. The product is the minimum in which this path ends, and may not be the lowest.", "eV": {"r²SCAN+rVV10": -1.53, "HSE06-D3(BJ)": -1.34, "rev-vdW-DF2": -1.35, "RPBE": -0.93, "ωB97M-V": -1.57}, "agreement": "The slab's 4 methods with dispersion agree on the sign, and span 0.23 eV, or 15% of r²SCAN+rVV10's value. RPBE, without dispersion, has the same sign as r²SCAN+rVV10.", "zero_point_term_to_add_eV": {"r²SCAN+rVV10": 0.03}}], "rate_constants": {"about": "log₁₀ of rates in s⁻¹ over one saddle at one site, by harmonic transition-state theory. Each takes its method's energies, and r²SCAN+rVV10's quantum vibrations of the atoms that the zero-point terms cover, with those under 50 cm⁻¹ raised to that. The spread is that of the methods with dispersion. It isn't the whole error, since tunnelling, other paths, anharmonic motion and the other atoms' entropy are left out. None is given where a barrier is too low for the theory, or from a molecule that the method binds by under 3kT. They haven't been checked against measurements, and aren't rates of growth or etching.", "tables": [{"of": "From the gas over the saddle. It's for a free site and an ideal gas at 1 Torr, and holds while adsorbed molecules mostly desorb again. None is given where they would mostly fill the site.", "rates": [{"celsius": 25, "log10_per_second": {"r²SCAN+rVV10": -13.1, "HSE06-D3(BJ)": -15.7, "rev-vdW-DF2": -12.6, "RPBE": -18.5, "ωB97M-V": -15.7}, "spread_in_decades": 3.1}, {"celsius": 250, "log10_per_second": {"r²SCAN+rVV10": -6.1, "HSE06-D3(BJ)": -7.6, "rev-vdW-DF2": -5.8, "RPBE": -9.2, "ωB97M-V": -7.6}, "spread_in_decades": 1.8}, {"celsius": 600, "log10_per_second": {"r²SCAN+rVV10": -2.3, "HSE06-D3(BJ)": -3.2, "rev-vdW-DF2": -2.1, "RPBE": -4.1, "ωB97M-V": -3.2}, "spread_in_decades": 1.1}]}, {"of": "From the adsorbed complex over the saddle. The molecule can desorb instead, so this doesn't rank gases by how readily they react.", "rates": [{"celsius": 25, "log10_per_second": {"r²SCAN+rVV10": -9.5, "HSE06-D3(BJ)": -11.1, "rev-vdW-DF2": -8.1, "RPBE": null, "ωB97M-V": -11.9}, "spread_in_decades": 3.8}, {"celsius": 250, "log10_per_second": {"r²SCAN+rVV10": -0.1, "HSE06-D3(BJ)": -1.0, "rev-vdW-DF2": 0.7, "RPBE": null, "ωB97M-V": -1.4}, "spread_in_decades": 2.1}, {"celsius": 600, "log10_per_second": {"r²SCAN+rVV10": 4.9, "HSE06-D3(BJ)": 4.4, "rev-vdW-DF2": 5.4, "RPBE": null, "ωB97M-V": 4.1}, "spread_in_decades": 1.3}]}, {"of": "Backwards from the path's end over the saddle.", "rates": [{"celsius": 25, "log10_per_second": {"r²SCAN+rVV10": -29.1, "HSE06-D3(BJ)": -28.6, "rev-vdW-DF2": -25.6, "RPBE": -24.5, "ωB97M-V": -32.5}, "spread_in_decades": 6.9}, {"celsius": 250, "log10_per_second": {"r²SCAN+rVV10": -11.0, "HSE06-D3(BJ)": -10.6, "rev-vdW-DF2": -8.9, "RPBE": -8.3, "ωB97M-V": -12.9}, "spread_in_decades": 4.0}, {"celsius": 600, "log10_per_second": {"r²SCAN+rVV10": -1.3, "HSE06-D3(BJ)": -1.1, "rev-vdW-DF2": -0.1, "RPBE": 0.3, "ωB97M-V": -2.4}, "spread_in_decades": 2.3}]}]}, "notes": ["A separate search over sites and conformers found no product of this equation alone that lies more than 0.05 eV below this path's."], "states": {"about": "All of these are r²SCAN+rVV10's, unless a key names another method. An atom's number is its place in the cell, and a bonded neighbour is any atom within about 1.3 times the sum of the covalent radii, which at a saddle can be a mere contact. Energies count from the surface before the step, with any arriving gas far away. An imaginary wavenumber is from DFT's curvature along a direction that the optimiser's model gave, so its size is a lower limit. Stiff vibrations are the harmonic ones above 1300 cm⁻¹, of the atoms around the reacting bonds alone. Bader's charges are left out where their basins were doubtful, and on a slab with covalent bonds between like atoms, where their signs can mislead. Löwdin's are on another scale, and are too positive by the electrons that their orbitals miss, as their mean shows. A slab's gap and edges are those of the whole thin slab at its k-points, surface states and underside included, so they aren't the material's own. Those points omit Γ, so they can overstate even the slab's gap, and serve only to compare states. Where a molecule has no bound empty level, its LUMO is a state of its box. The dipole is the whole cell's, and is positive where its positive end is on top.", "in_order": [{"state": "the surface before the step", "is": "a minimum", "lengths_Å": {"Si49–Ge52": 2.45}, "stiff_vibrations_per_cm": [2058], "bonded_neighbours_Å": {"Si49": "F80 1.61, Si42 2.36, Ge41 2.39, Ge52 2.45", "Ge52": "H75 1.54, Ge44 2.44, Ge45 2.44, Si49 2.45"}, "loewdin_charges_e": {"Si49": 0.73, "Ge52": 0.04, "mean of all atoms": 0.03}, "gap_eV": {"r²SCAN+rVV10": 1.62, "HSE06-D3(BJ)": 2.02}, "band_edges_from_the_vacuum_eV": {"r²SCAN+rVV10": {"highest_filled": -5.23, "lowest_empty": -3.61}, "HSE06-D3(BJ)": {"highest_filled": -5.45, "lowest_empty": -3.43}}, "dipole_e_Å": -0.1}, {"state": "the arriving gas", "is": "a molecule of HF", "lengths_Å": {"F81–H82": 0.92}, "stiff_vibrations_per_cm": [4095], "bonded_neighbours_Å": {"F81": "H82 0.92", "H82": "F81 0.92"}, "loewdin_charges_e": {"F81": -0.46, "H82": 0.53, "mean of all atoms": 0.04}, "homo_lumo_gap_eV": {"r²SCAN+rVV10": 9.73, "HSE06-D3(BJ)": 10.74}}, {"state": "the adsorbed complex", "is": "a minimum off the path, the lowest that was found with the gas whole, which may lie at another site", "energy_eV": -0.39, "lengths_Å": {"F81–H82": 0.94, "H82–F80": 1.72, "H82–Si49": 2.81}, "stiff_vibrations_per_cm": [2059, 3776], "bonded_neighbours_Å": {"Si49": "F80 1.65, Si42 2.36, Ge41 2.39, Ge52 2.45", "F80": "Si49 1.65", "F81": "H82 0.94", "H82": "F81 0.94"}, "loewdin_charges_e": {"Si49": 0.68, "F80": -0.47, "F81": -0.47, "H82": 0.49, "mean of all atoms": 0.03}, "gap_eV": {"r²SCAN+rVV10": 1.6, "HSE06-D3(BJ)": 2.0}, "dipole_e_Å": -0.07}, {"state": "the path's start", "is": "a minimum", "energy_eV": -0.17, "lengths_Å": {"Si49–F81": 3.53, "Ge52–H82": 2.76, "F81–H82": 0.93, "Si49–Ge52": 2.46}}, {"state": "the saddle", "is": "a saddle", "energy_eV": 0.99, "lengths_Å": {"Si49–F81": 2.05, "Ge52–H82": 2.09, "F81–H82": 1.0, "Si49–Ge52": 2.99}, "angles_deg": {"H82–F81–Si49": 85, "Ge52–Si49–F81": 71, "F81–H82–Ge52": 156, "Si49–Ge52–H82": 48}, "imaginary_wavenumber_per_cm": 259, "stiff_vibrations_per_cm": [1953, 2561], "bonded_neighbours_Å": {"Si49": "F80 1.62, F81 2.05, Si42 2.35, Ge41 2.39, Ge52 2.99", "Ge52": "H75 1.56, Ge44 2.43, Ge45 2.44, Si49 2.99", "F81": "H82 1.00, Si49 2.05", "H82": "F81 1.00"}, "loewdin_charges_e": {"Si49": 0.91, "Ge52": -0.14, "F81": -0.37, "H82": 0.41, "mean of all atoms": 0.03}, "gap_eV": {"r²SCAN+rVV10": 1.6, "HSE06-D3(BJ)": 2.0}, "dipole_e_Å": -0.02}, {"state": "the path's end", "is": "a minimum", "energy_eV": -1.53, "lengths_Å": {"Si49–F81": 1.6, "Ge52–H82": 1.52, "F81–H82": 2.46, "Si49–Ge52": 4.26}, "stiff_vibrations_per_cm": [2071, 2140], "bonded_neighbours_Å": {"Si49": "F81 1.60, F80 1.60, Si42 2.35, Ge41 2.38", "Ge52": "H82 1.52, H75 1.54, Ge44 2.43, Ge45 2.43", "F81": "Si49 1.60", "H82": "Ge52 1.52"}, "loewdin_charges_e": {"Si49": 1.25, "Ge52": 0.18, "F81": -0.47, "H82": 0.0, "mean of all atoms": 0.03}, "gap_eV": {"r²SCAN+rVV10": 1.71, "HSE06-D3(BJ)": 2.11}, "dipole_e_Å": -0.11}]}, "structures": {"about": "Positions in Å of the reacting groups and the atoms that hold them, with the vacuum along +z. The minima and saddles are r²SCAN+rVV10's. The slab is periodic in its plane, so two bonded atoms may be printed a cell apart.", "the path's start": "Ge41 4.21 4.07 13.93; Si42 7.00 6.85 13.86; Ge44 6.82 1.42 13.92; Ge45 9.65 4.24 13.87; Si49 6.05 5.07 15.09; Ge52 7.77 3.31 15.13; H75 8.14 2.97 16.60; F80 5.64 5.48 16.59; F81 8.43 5.45 17.67; H82 8.24 4.55 17.55", "the saddle": "Ge41 4.20 4.03 13.92; Si42 7.03 6.88 13.82; Ge44 6.84 1.43 13.95; Ge45 9.63 4.22 13.87; Si49 5.72 5.43 15.11; Ge52 7.80 3.29 15.19; H75 8.43 2.71 16.49; F80 4.68 6.44 15.85; F81 6.38 5.22 17.04; H82 6.97 4.50 16.68", "the path's end": "Ge41 4.17 4.08 13.94; Si42 6.98 6.91 13.83; Ge44 6.86 1.39 13.94; Ge45 9.67 4.21 13.87; Si49 5.49 5.66 15.15; Ge52 8.47 2.62 15.28; H75 9.52 1.58 15.68; F80 4.47 6.71 15.81; F81 6.22 4.99 16.39; H82 7.93 3.23 16.57"}, "run_times": ["r²SCAN+rVV10 relaxation, with the learned potential PET-MAD choosing the steps, 8 runs (80 to 82 atoms): 43 to 130 s each on 16 vCPUs (AMD EPYC, Intel Xeon).", "r²SCAN+rVV10 single point, with a search for lower electronic states, 11 runs (80 to 82 atoms): 74 to 281 s each on 16 vCPUs (AMD EPYC, Intel Xeon).", "search for the step's paths with the learned potential PET-MAD and D3(BJ) (82 atoms): 1,067 s on 16 vCPUs (Intel Xeon).", "starts for a second search with the learned potential PET-MAD and D3(BJ) (82 atoms): 327 s on 8 vCPUs (AMD EPYC).", "searches for saddles and their ends with a learned potential, and not DFT (82 atoms): 43 s on one shared H100.", "single points on a second search's paths with the learned potential PET-MAD and D3(BJ) (82 atoms): 22 s on 4 vCPUs (Intel Xeon).", "r²SCAN+rVV10 relaxation of a molecule in the DFT code, with the learned potential PET-MAD choosing the steps (2 atoms): 11 s on 8 vCPUs (AMD EPYC).", "r²SCAN+rVV10 single point of a molecule in the DFT code, with a search for lower electronic states (2 atoms): 17 s on 8 vCPUs (AMD EPYC).", "r²SCAN+rVV10 search for saddles and their ends in the DFT code, with the learned potential PET-MAD choosing the steps (82 atoms): 717 s on 16 vCPUs (AMD EPYC).", "search for the lowest product with the learned potential PET-MAD and D3(BJ) (82 atoms): 285 s on 16 vCPUs (AMD EPYC).", "first guesses at the step's saddles with the learned potential PET-MAD and D3(BJ) (82 atoms): 257 s on 16 vCPUs (AMD EPYC).", "relaxations with a learned potential, and not DFT (82 atoms): 33 s on one shared H100.", "checks of the proposed structures with the learned potential PET-MAD and D3(BJ) (82 atoms): 16 s on 8 vCPUs (AMD EPYC).", "rev-vdW-DF2 single point of a molecule in the DFT code, with a search for lower electronic states (2 atoms): 9 s on 8 vCPUs (AMD EPYC).", "RPBE single point of a molecule in the DFT code, with a search for lower electronic states (2 atoms): 6 s on 8 vCPUs (AMD EPYC).", "HSE06-D3(BJ) single point of a molecule in the DFT code, with a search for lower electronic states (2 atoms): 12 s on 8 vCPUs (AMD EPYC).", "ωB97M-V single point of a molecule in the DFT code, with a search for lower electronic states (2 atoms): 30 s on 8 vCPUs (AMD EPYC).", "rev-vdW-DF2 single point, with a search for lower electronic states (80 atoms): 53 s on 16 vCPUs (AMD EPYC).", "RPBE single point, with a search for lower electronic states (80 atoms): 67 s on 16 vCPUs (Intel Xeon).", "HSE06-D3(BJ) single point, with a search for lower electronic states (80 atoms): 23 s on one H200.", "ωB97M-V single point, with a search for lower electronic states (80 atoms): 52 s on one H200.", "rev-vdW-DF2 single points on 3 structures in the DFT code, with a search for lower electronic states (82 atoms): 239 s on 16 vCPUs (AMD EPYC).", "RPBE single points on 3 structures in the DFT code, with a search for lower electronic states (82 atoms): 274 s on 16 vCPUs (AMD EPYC).", "HSE06-D3(BJ) single points on 3 structures in the DFT code, with a search for lower electronic states (82 atoms): 52 s on one H200.", "ωB97M-V single points on 3 structures in the DFT code, with a search for lower electronic states (82 atoms): 149 s on one H200.", "r²SCAN+rVV10 force constants by finite differences in the DFT code, 4 runs (80 to 82 atoms): 517 to 927 s each on 16 vCPUs (AMD EPYC).", "r²SCAN+rVV10 force constants by finite differences in the DFT code (2 atoms): 25 s on 8 vCPUs (AMD EPYC)."]}